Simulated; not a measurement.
{"formula": "CdPtGeO5", "space_group": "C2/c", "property": "point defect", "of": {"defect": "Pt vacancy"}, "method": {"name": "r²SCAN supercell at one k-point, searched from several starting structures in PBEsol, corrected for its size, and set against HSE06's band edges", "program": "VASP 6.6.1, with our DFT code for the band edges and the permittivity, and pydefect 0.10.1 for the correction"}, "notes": ["Charges from +2 to −4 were calculated, in a supercell of 80 atoms whose images lie 10.1 Å apart. There, at one mean-value k-point, away from Γ, VASP relaxed 37 defect structures with PBEsol, and then, with r²SCAN, the best at each charge that the defect held. A relaxation stops, often at its first step in the second functional, once it is predicted to gain under 4 meV more in the first or 8 meV in the second, and that gain is counted. One that runs out of steps may have up to 50 meV left. The size correction (after Kumagai and Oba) uses a static permittivity of 9.5 to 16.1 by axis.", "The remaining notes are on the crystal's structure and ground state.", "The gap of an oxide of Zn, Cd, In or tetravalent Sn in r²SCAN is often half the real one."], "caution": "Some of these results are doubtful; see the notes after them.", "structure": {"cell": {"a": 6.69, "b": 8.858, "c": 7.206, "beta": 114.86}, "sites": [["Cd", "4e", 0, 0.3355, 0.25], ["Pt", "4a", 0, 0, 0], ["Ge", "4e", 0, 0.6848, 0.25], ["O", "4e", 0, 0.0933, 0.25], ["O", "8f", 0.1149, 0.2054, 0.6159], ["O", "8f", 0.1835, 0.4458, 0.9252]], "relaxed_in": "r²SCAN", "starting_structure": "a calculated one from the Alexandria database"}, "values": {"host_band_gap_eV": 2.36, "stable_charges": [-1, -2, -4], "further_charges_may_be_stable": true, "transition_levels": [{"charges": "-1/-2", "above_valence_band_eV": null, "below_conduction_band_eV": null}, {"charges": "-2/-4", "above_valence_band_eV": 1.32, "below_conduction_band_eV": 1.04}], "formation_energy_with_fermi_level_at_valence_band_top_eV": {"-1": null, "-2": 5.01, "-4": 7.65}, "formation_energy_with_fermi_level_in_mid_gap_eV": 2.64, "growth_for_these_energies": {"chemical_potentials_from_elements_at_0_K_eV": {"Pt": -1.23}, "in_equilibrium_with": ["the phases into which the crystal would decompose, in its place", "solid GeO₂ from the Materials Project", "solid Cd₂Ge₃O₈ from Alexandria", "solid Cd₂Pt₃O₈ (structure by analogy)", "solid CdPt₃O₆ from the Materials Project"]}, "unpaired_electrons": {"-2": 2, "-4": 0}}, "ground_state": {"method": "r²SCAN", "program": "our DFT code", "energy_above_hull_meV_per_atom": 38, "magnetic_order": "none"}, "notes_on_the_results": {"notes": ["Aligned by the mean electrostatic potential, HSE06's valence-band top lies 0.92 eV below r²SCAN's, and its conduction-band bottom 0.48 eV above r²SCAN's, whose gap is 0.97 eV with the supercell's settings. These values leave out spin–orbit coupling, which widens the ground state's gap by 0.07 eV. Unless it is said below, a deep level stays put while those edges move, so its depth changes by that edge's shift.", "The level (−1/−2) isn't given: a further hole may well be held like the one before it, but this method can't show how deeply. The level (−2/−4) is where those two charges cross, but the charge −3 may be stable between them, since not every starting structure settled in the search for a distortion that traps its hole. The charge of −2 may not be stable at all, since the state at a charge of −3 may lie lower. It isn't known whether the defect can turn positive.", "At a charge of −4, one O atom nearby moves 1.2 Å away from the site, and then has 1 Ge at 1.94 Å, 1 Pt at 1.98 Å, 1 Cd at 2.21 Å and 1 O at 2.33 Å, while one other O atom moves 1.2 Å away from the site. At a charge of −2, with two unpaired electrons and 74% of the atoms' spin on two O and two Pt, its 6 nearest O (at first 1.98 to 2.01 Å away) move by up to 0.4 Å outwards.", "By these energies the crystal can't form from O₂ at 1000 K and 1 bar (−1.10 eV for O), so, of the growths that its competing phases allow, the one that needs the least of that gas is taken, whether or not it is the best. These energies put the crystal 38 meV per atom above its competing phases of other formulas, so it is taken as level with them, which narrows the chemical potentials' range or fixes them.", "At a charge of −2 at least one starting structure didn't settle, or rearranged the whole cell, and is left out. At a charge of −2 or above, the vacancy's holes can bond the anions around it in many ways. So further starting structures brought those anions together, or moved one towards the empty site. The most promising new structures, if any, were also relaxed in r²SCAN, and count where it finds them clearly lower. A still lower one isn't ruled out. Not every starting structure settled in the search for a distortion that traps a hole at a charge of −4, so a lower state at a charge of −3 may have been missed.", "These further numbers aren't settled. A state at a charge of −3 isn't counted, since a carrier might trap itself more deeply. If it is counted, then by r²SCAN's own states, at 0, −1, −2, −3 and −4, (−1/−2) lies 1.43 eV inside the valence band, the metastable (−3/−4) lies 0.85 eV above the valence-band top and the metastable (0/−1) lies 1.10 eV below the conduction-band bottom. At a charge of −3 the search for a trapped hole found one that is bound by 0.93 eV, but only 22% of it lies on its leading atom. The distortion that traps the hole costs 0.51 eV, so that its light would peak at 0.92 eV.", "With the Fermi level at the conduction-band bottom, Cd on Pt's site and a distant vacancy of Cd together cost 1.3 eV less, so there this vacancy may turn into such a pair. Whether a charge more positive than −1 is stable isn't known, since that turns on an energy that this method can't give.", "These numbers aren't settled, and are only for information. With the Fermi level at the valence-band top, the formation energy came out at 4.60 eV or less at a charge of 0 and 4.76 eV or less at −1. A bound isn't a run's energy, but that of the next charge with a weakly bound carrier added.", "With the Fermi level less than 0.45 eV below the conduction-band bottom its energy is below zero, so it would form until it had pushed the Fermi level back.", "The size correction reaches 3.1 eV, so the energy at a charge of −4 is less sure. Each charge's spin was chosen at a k-point that splits degenerate levels, and in PBEsol unless another came close there, so a higher one may be the true one. Only the nearest neighbours are listed, so longer bonds may be left out."], "on_the_method": {"known_error": "This sort of defect wasn't checked systematically, but donors' levels deeper than 0.1 eV were 0.4 eV from measured ones on average, and anion vacancies' 0.6 eV; formation energies were 0.5 eV off for Schottky and Frenkel pairs, nearly all in halides, and a like calculation of neutral oxygen vacancies was 0.8 eV off."}}, "run_times": {"this_property": ["Our DFT code, r²SCAN single point (16 atoms, 48 k-points): 11 s on 4 vCPUs (Intel Xeon).", "Our DFT code, HSE06 single point with band energies (16 atoms, 84 k-points, bands at 4 k-points): 83 s on 16 vCPUs (AMD EPYC).", "Our DFT code, r²SCAN single point with band energies (16 atoms, 120 k-points, bands at 4 k-points): 18 s on 4 vCPUs (Intel Xeon).", "Our DFT code, r²SCAN DFPT Γ-point phonons, permittivity and Born charges with their ground state (16 atoms, 144 k-points, further k-points of its own for the field's response): 2.0 min on 16 vCPUs (AMD EPYC).", "pydefect, finite-size charge corrections, 36 runs: 2 to 3 s each on 4 vCPUs, summing to 76 s.", "Its runs, timed or not, include those on the perfect crystal, and any on an element, but not those behind its hull of competing phases."]}}